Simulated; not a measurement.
{"formula": "In3CrS6", "space_group": "R3", "property": "band gap and magnetic moments under pressure", "method": {"name": "r²SCAN, from cells of slightly less and more volume with the shape and atoms relaxed, at 0 K", "program": "dft", "known_error": "In our tests of r²SCAN on nine mostly stiff crystals without moments, the gap's dE/d ln V was on average 1.0 eV from the measured one and its dE/dP 7 meV per GPa, though a soft crystal's error per GPa can be many times that, and those tests say nothing of a magnet's slopes."}, "notes": ["The remaining notes are on the crystal's structure and ground state.", "r²SCAN can choose the wrong magnetic order, or give one to a crystal that really has none."], "caution": "The crystal's structure or ground state is in some doubt; see the notes after the results.", "values": {"gap_slope_with_pressure_meV_per_GPa": 22.5, "gap_slope_with_log_volume_eV": -1.94, "least_direct_gap_slope_with_log_volume_eV": -1.78, "log_moment_slope_with_log_volume": 0.42, "hydrostatic_bulk_modulus_GPa": 86.3}, "structure": {"cell": {"a": 6.464, "c": 17.321}, "sites": [["In", "3a", 0, 0, 0], ["In", "3a", 0, 0, 0.2067], ["In", "3a", 0, 0, 0.4897], ["Cr", "3a", 0, 0, 0.6961], ["S", "9b", 0.0362, 0.3405, 0.7677], ["S", "9b", 0.0456, 0.6694, 0.2717]], "relaxed_in": "r²SCAN", "starting_structure": "a calculated one from the Alexandria database"}, "ground_state": {"method": "r²SCAN", "program": "dft", "energy_above_hull_meV_per_atom": 40, "band_gap_eV": 1.62, "magnetic_order": "antiferromagnetic"}, "notes_on_the_results": {"notes": ["With 2% less and more volume (steps of 0.02 in ln V), and the shape and atoms relaxed, in the same magnetic order, the pressure changes by +1.80 and −1.65 GPa, which is a bulk modulus of 86.3 GPa. Each 1% of volume changes a by 0.29% and c by 0.42%.", "The r²SCAN gap changes by +38 meV when squeezed and by −40 meV when stretched, so dE/d ln V is −1.94 eV and dE/dP is 22.5 meV per GPa.", "The least direct gap changes by +34 meV when squeezed and by −37 meV when stretched, so its dE/d ln V is −1.78 eV and its dE/dP is 20.6 meV per GPa.", "The integral of the spin density's size, which is 0.36 μB per atom, changes by −0.83% when squeezed and by +0.87% when stretched, so d ln m/d ln V is 0.42.", "The remaining notes are on the crystal's structure and ground state.", "Without a U, the gap in r²SCAN of a compound with moments on an open d shell can be several times too narrow."]}, "run_times": {"this_property": ["r²SCAN relaxation in a fixed cell, 9 runs (20 atoms, 108 k-points, spin-polarised): from 49 s to 91 s (both of those: 4 steps) on 16 vCPUs (AMD EPYC), summing to 10 min.", "r²SCAN single point with band energies, 3 runs (20 atoms, 108 k-points, bands at 56 k-points, spin-polarised): 47 to 68 s each on 16 vCPUs (AMD EPYC), summing to 2.7 min.", "Together these used 3.4 vCPU-hours."]}}